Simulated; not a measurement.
{"reaction": "Cu(C5Me5) → Cu + C5Me5", "what": "Loss of C5Me5 from (pentamethylcyclopentadienyl)copper as a radical, in the gas", "ligands": {"C5Me5": "pentamethylcyclopentadienyl"}, "about": "Each species is calculated as one uncharged molecule in vacuum, in its lowest form found, whatever its form in a real solid, liquid or vapour. Molecules are chosen to fill series, and some have never been made.", "series": ["Loss of C5Me5 from M(C5Me5) as a radical, in the gas", "Loss of X from CuX as a radical, in the gas"], "method": {"program": "The DFT code, in Gaussian basis sets, with all electrons and scalar relativity (X2C).", "structures": "Shapes, conformers and spins were searched with the learned potential OrbMol-v2. The lowest few of each spin were then relaxed in PBE0-D3(BJ), which also gave the harmonic vibrations. That used x2c-TZVPPall on C and H, and the energies' basis on other atoms.", "energies": "Single points on those structures, each with a search for lower electronic states, in x2c-TZVPPall (quadruple zeta from K on) with added diffuse functions, and with no counterpoise correction. Open shells are unrestricted, and so is a singlet where that lowers it. Each species has the spin that is lowest in ωB97M-V, which is the main method. ωB97M(2) is a double hybrid. Its second-order term can fail badly for a partly filled d shell, above all in the first row.", "CCSD(T)": "On restricted Hartree–Fock orbitals, in x2c-TZVPPall, plus MP2's change on going to x2c-QZVPPall with added diffuse functions. Hf to Hg instead have cc-pwCVTZ-PP and cc-pwCVQZ-PP, with core potentials. The valence is correlated, with any shells just under it, and the rest is frozen. It isn't extrapolated to a complete basis. Where CCSD(T)'s reference wasn't Hartree–Fock's lowest determinant, both runs of MP2 kept that reference, by maximum overlap. ", "thermal_terms": "An ideal gas at 1 bar, of rigid rotors with PBE0-D3(BJ)'s unscaled harmonic vibrations. The entropy of modes under about 100 cm⁻¹ is damped by Grimme's formula. Only one conformer counts, so entropies and free energies of floppy molecules are rough. All the methods share these terms, and the spin–orbit shift.", "charges_and_bond_orders": "Intrinsic charges and spin populations come from the DFT code's own form of intrinsic atomic orbitals, and bond orders are Wiberg–Mayer indices in similar orbitals.", "spin_orbit_coupling": "Only degenerate radicals' first-order lowering is counted, from their PBE0 orbitals, or for a free atom from the DFT code's built-in PBE atom."}, "check_against_measurements": "This reaction counts as unchecked, as the check had too few cases like it. On 30 measured transition metals' bond enthalpies (nearly all to F, Cl or methyl, and none of them to Zr or Hf), ωB97M-V is off by a mean of 18 kJ/mol (4.8%), and passes the marks that were set beforehand.", "check_of_the_search": "Of 139 random reactions that were searched again, with 2.5 times the effort and other random starts, 0 of 263 species and 2 of 32 saddles came out over 4 kJ/mol lower. The largest fall in a barrier was 41 kJ/mol (13%). The reaction enthalpies moved by a mean of 0.1 kJ/mol (0.04%). That leaves out 1 whose repeat hadn't ended.", "doubts": ["Some of these results are doubtful; see the notes after them."], "products_less_reactants": {"enthalpy_at_298_K_kJ_per_mol": {"ωB97M-V": 189.7, "PBE0-D3(BJ)": 163.1, "r²SCAN-D4": 171.4, "ωB97M(2)": 212.0, "CCSD(T)": 225.5}, "agreement": "The 5 values agree on its sign. They span 62 kJ/mol, or 33% of ωB97M-V's.", "its_parts_kJ_per_mol": {"ωB97M-V electronic energy": 194.9, "spin–orbit shift": 0.0, "PBE0-D3(BJ) zero-point energy": -8.4, "heating to 298 K": 3.2}, "PBE0-D3(BJ)_entropy_at_298_K_J_per_mol_K": 141, "ωB97M-V_Gibbs_energy_at_1_bar_kJ_per_mol": {"298 K": 148, "500 K": 120, "700 K": 94}, "D3(BJ)_dispersion's_part_of_PBE0's_value_kJ_per_mol": 10.5}, "the_broken_bond_in_PBE0-D3(BJ)": {"ligand": "C5Me5", "binds": "by 5 of its 5 possible donor atoms", "distances_Å": {"Cu–C": [2.146, 2.146, 2.148, 2.149, 2.15]}, "sum_of_those_bonds'_orders": 0.63, "ligand's_intrinsic_charge_e": -0.88, "ligand's_Bader_charge_e": -0.51, "electronic_energy_to_part_the_unrelaxed_fragments_kJ_per_mol": 198, "their_relaxation_afterwards_kJ_per_mol": {"the rest": 0, "the ligand": -30}}, "ceilings_on_the_rate": {"method": "A rough ceiling, as no path was searched: the equilibrium constant, times the rate at which the two products would rejoin if every collision of hard spheres 5 Å across did so, and at most kT/h. A barrier to rejoining, a change of spin or the need to line up makes the real rate lower, perhaps by powers of ten. It's the forward rate alone, in the high-pressure limit, so a small molecule at a reactor's pressure can be far slower, and a surface far faster. The rates aren't checked against measurements, and an error of 10 kJ/mol changes one 8-fold at 300 °C. The methods share their entropies, whose error can be tenfold too, and isn't in the spread.", "200 °C": {"log10_of_the_rate_per_s": {"ωB97M-V": -3.9, "PBE0-D3(BJ)": -1.0, "r²SCAN-D4": -1.9, "ωB97M(2)": -6.4, "CCSD(T)": -7.9}, "spread_across_methods_in_powers_of_ten": 6.9, "in_ωB97M-V": {"set_by": "the products' parting", "ΔH_kJ_per_mol": 190, "log10_of_the_prefactor_of_exp(−ΔH/RT)_per_s": 17.0}}, "300 °C": {"log10_of_the_rate_per_s": {"ωB97M-V": -0.4, "PBE0-D3(BJ)": 2.1, "r²SCAN-D4": 1.3, "ωB97M(2)": -2.4, "CCSD(T)": -3.6}, "spread_across_methods_in_powers_of_ten": 5.7, "in_ωB97M-V": {"set_by": "the products' parting", "ΔH_kJ_per_mol": 190, "log10_of_the_prefactor_of_exp(−ΔH/RT)_per_s": 17.0}}, "400 °C": {"log10_of_the_rate_per_s": {"ωB97M-V": 2.1, "PBE0-D3(BJ)": 4.2, "r²SCAN-D4": 3.6, "ωB97M(2)": 0.4, "CCSD(T)": -0.6}, "spread_across_methods_in_powers_of_ten": 4.8, "in_ωB97M-V": {"set_by": "the products' parting", "ΔH_kJ_per_mol": 190, "log10_of_the_prefactor_of_exp(−ΔH/RT)_per_s": 16.9}}}, "species": [{"species": "Cu(C5Me5)", "name": "(pentamethylcyclopentadienyl)copper", "formula": "C10H15Cu", "spin": "singlet", "spins_tried": ["singlet", "triplet"], "starts_relaxed": {"by the learned potential": 30, "by DFT, until clearly higher": 2}, "in_PBE0-D3(BJ)": {"bonds_to_the_centre": [{"ligand": "C5Me5", "count": 1, "binds": "by 5 of its 5 possible donor atoms", "distances_Å": {"Cu–C": [2.146, 2.146, 2.148, 2.149, 2.15]}, "sum_of_those_bonds'_orders": 0.63, "ligand's_intrinsic_charge_e": -0.88}], "centre's_charge_e": {"intrinsic": 0.89, "Bader": 0.51}, "dipole_moment_D": 1.75, "highest_filled_level_eV": -4.95, "orbital_gap_eV": 2.93, "zero_point_energy_kJ_per_mol": 578.9, "entropy_at_298_K_J_per_mol_K": 466, "strongest_harmonic_infrared_bands_[cm⁻¹,km/mol]": [[1038, 37], [1464, 48], [3023, 307], [3089, 72], [3122, 102]], "atoms_Å": "Cu 0.000 0.000 0.000; C 1.976 -2.572 0.689; C 1.791 -1.163 0.234; C 1.680 -0.730 -1.127; C 1.731 -1.611 -2.330; C 1.682 0.702 -1.137; C 1.735 1.565 -2.353; C 1.797 1.155 0.217; C 1.989 2.569 0.650; C 1.864 0.002 1.064; C 2.139 0.012 2.531; H 3.035 -2.854 0.694; H 1.599 -2.723 1.702; H 1.460 -3.279 0.038; H 2.763 -1.788 -2.652; H 1.202 -1.172 -3.177; H 1.285 -2.588 -2.136; H 1.203 1.115 -3.193; H 1.292 2.546 -2.173; H 2.767 1.734 -2.679; H 1.476 3.269 -0.011; H 1.614 2.738 1.661; H 3.049 2.846 0.651; H 1.718 -0.863 3.028; H 3.216 0.011 2.735; H 1.722 0.897 3.015"}}, {"species": "Cu", "name": "copper atom", "formula": "Cu", "spin": "doublet", "⟨S²⟩_in_ωB97M-V": 0.75, "in_PBE0-D3(BJ)": {"centre's_intrinsic_spin_population": 1.0, "dipole_moment_D": 0.0, "highest_filled_level_eV": -5.53, "orbital_gap_eV": 2.73, "zero_point_energy_kJ_per_mol": 0.0, "entropy_at_298_K_J_per_mol_K": 166, "atoms_Å": "Cu 0.000 0.000 0.000"}}, {"species": "C5Me5", "name": "pentamethylcyclopentadienyl radical", "formula": "C10H15", "smiles": "C[C]1C(C)=C(C)C(C)=C1C", "spin": "doublet", "⟨S²⟩_in_ωB97M-V": 0.767}], "notes_on_the_results": {"doubts": ["ωB97M-V's reaction energy is 36 kJ/mol below CCSD(T)'s 231 (both electronic), so the main value is unsure.", "The DFT code warned of Cu in CCSD(T) (reference not lowest), so that method's value is less sure."]}, "run_times": ["search over shapes, conformers and spins, with the learned potential OrbMol-v2, 2 runs (25 to 26 atoms): 55 to 138 s each on 4 vCPUs (AMD EPYC).", "PBE0-D3(BJ) relaxations and vibrations, in the DFT code (26 atoms): 426 s on 16 vCPUs (AMD EPYC).", "single points in four functionals, with PBE0's charges and bond orders, in the DFT code (26 atoms): 678 s on 16 vCPUs (AMD EPYC).", "PBE0-D3(BJ) relaxations and vibrations, in the DFT code (1 atoms): 16 s on 4 vCPUs (AMD EPYC).", "single points in four functionals, with PBE0's charges and bond orders, in the DFT code (1 atoms): 23 s on 4 vCPUs (AMD EPYC).", "PBE0-D3(BJ) relaxations and vibrations, in the DFT code (25 atoms): 180 s on 8 vCPUs (AMD EPYC).", "single points in four functionals, with PBE0's charges and bond orders, in the DFT code (25 atoms): 133 s on 8 vCPUs (AMD EPYC).", "CCSD(T) in a triple-zeta basis, and MP2 in a quadruple-zeta one, in the DFT code, 2 runs (25 to 26 atoms): 39 to 71 s each on one H200.", "CCSD(T) in a triple-zeta basis, and MP2 in a quadruple-zeta one, in the DFT code, 2 runs (1 atoms): 8 to 10 s each on 4 vCPUs (AMD EPYC).", "PBE0-D3(BJ) single points of the two unrelaxed fragments, in the DFT code (25 atoms): 20 s on 8 vCPUs (AMD EPYC)."]}